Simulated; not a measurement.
{"formula": "CaTi2O5", "space_group": "Pbam", "property": "band gap under pressure", "method": {"name": "r²SCAN, from cells of slightly less and more volume with the shape and atoms relaxed, at 0 K", "program": "dft", "known_error": "In our tests of r²SCAN on nine mostly stiff crystals without moments, the gap's dE/d ln V was on average 1.0 eV from the measured one and its dE/dP 7 meV per GPa, though a soft crystal's error per GPa can be many times that."}, "notes": ["The remaining notes are on the crystal's structure and ground state.", "In a wide-gap oxide of Ti, V, Nb, Ta, Mo or W, the gap in r²SCAN is typically 0 to 15% below the measured edge of absorption, by our tests."], "caution": "Some of these results are doubtful; see the notes after them.", "values": {"gap_slope_with_pressure_meV_per_GPa": null, "gap_slope_with_log_volume_eV": null, "least_direct_gap_slope_with_log_volume_eV": null, "hydrostatic_bulk_modulus_GPa": 137}, "structure": {"cell": {"a": 7.559, "b": 8.531, "c": 5.854}, "sites": [["Ca", "4g", 0.1362, 0.3353, 0], ["Ti", "4e", 0, 0, 0.2407], ["Ti", "4h", 0.1152, 0.6424, 0.5], ["O", "4f", 0, 0.5, 0.2871], ["O", "4g", 0.1566, 0.0564, 0], ["O", "4h", 0.1585, 0.0742, 0.5], ["O", "8i", 0.1046, 0.7946, 0.2606]], "relaxed_in": "r²SCAN", "starting_structure": "a guess, made by putting other elements into another crystal's structure, and relaxing or resizing it with learned potentials"}, "ground_state": {"method": "r²SCAN", "program": "dft", "energy_above_hull_meV_per_atom": 0, "band_gap_eV": 3.1, "magnetic_order": "none"}, "notes_on_the_results": {"notes": ["With 2% less and more volume (steps of 0.02 in ln V), and the shape and atoms relaxed, the pressure changes by +2.84 and −2.65 GPa, which is a bulk modulus of 137 GPa. Each 1% of volume changes a by 0.58%, b by 0.20% and c by 0.23%.", "The r²SCAN gap changes by +28 meV when squeezed and by −40 meV when stretched. Those make no single slope. The squeezed side alone gives a dE/d ln V of −1.41 eV and the stretched side −2.00, and neither counts as a result.", "The least direct gap changes by +7 meV when squeezed and by −23 meV when stretched. Those make no single slope. The squeezed side alone gives a dE/d ln V of −0.33 eV and the stretched side −1.13, and neither counts as a result."]}, "run_times": {"this_property": ["r²SCAN relaxation in a fixed cell, 6 runs (32 atoms, 120 k-points): from 20 s (1 step) to 49 s (5 steps) on 16 vCPUs (AMD EPYC), summing to 3.3 min.", "r²SCAN single point with band energies, 3 runs (32 atoms, 24 k-points, bands at 29 k-points): 11 to 13 s each on 16 vCPUs (AMD EPYC), summing to 37 s.", "Together these used 63 vCPU-minutes."]}}